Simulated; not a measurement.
{"formula": "Ba5Cd2Sb4O2", "space_group": "C2/m", "property": "effective masses", "method": {"name": "r²SCAN+rVV10 without spin–orbit coupling or phonons, as the bare bands' conductivity masses, averaged over each edge's carriers at 300 K", "program": "The DFT code and BoltzTraP2 26.3.1"}, "notes": ["A carrier's mass is the harmonic mean over directions.", "The distance to the next band is the least at one k-point, among the states within 0.1 eV of the edge.", "Spin–orbit coupling on its heavy atoms can change the masses markedly.", "Coordinates of k are in the reciprocal axes of the conventional cell."], "caution": "Some of these results are doubtful; see the notes after them.", "values": {"electron_mass_mₑ": 0.34, "electron_masses_by_direction_mₑ": {"along b": 0.14, "at 2° from [10−1]": 0.78, "at 22° from the normal to the ab plane": 2.2}, "electron_density_of_states_mass_mₑ": 0.62, "effective_density_of_conduction_states_at_300_K_per_cm3": 1.2e+19, "conduction_bottom_at": "zone-boundary point k = (1, 0, 0)", "distance_to_the_next_conduction_band_eV": 0.84, "hole_mass_mₑ": 0.33, "hole_masses_by_direction_mₑ": {"along b": 0.13, "at 12° from the normal to the ab plane": 0.72, "at 12° from a": 3.2}, "hole_density_of_states_mass_mₑ": 0.58, "effective_density_of_valence_states_at_300_K_per_cm3": 1.1e+19, "valence_top_at": "zone-boundary point k = (1, 0, −0.5)", "distance_to_the_next_valence_band_eV": 0.45}, "structure": {"cell": {"a": 17.197, "b": 4.945, "c": 12.218, "beta": 132.47}, "sites": [["Ba", "2a", 0, 0, 0], ["Ba", "4i", 0.0268, 0, 0.7043], ["Ba", "4i", 0.3021, 0, 0.6507], ["Cd", "4i", 0.2612, 0, 0.1239], ["Sb", "4i", 0.3649, 0, 0.0097], ["Sb", "4i", 0.3926, 0, 0.4348], ["O", "4i", 0.126, 0, 0.3062]], "relaxed_in": "r²SCAN+rVV10", "starting_structure": "a measured one from the Crystallography Open Database"}, "ground_state": {"method": "r²SCAN+rVV10", "program": "dft", "energy_above_hull_meV_per_atom": 0, "magnetic_order": "none"}, "notes_on_the_results": {"notes": ["The gap of these bands, 0.14 eV, is well under HSE06's with spin–orbit coupling, 0.36, so a light band's mass is probably too light.", "The remaining notes are on the crystal's structure and ground state.", "In r²SCAN+rVV10, a gap as narrow as this crystal's is often half the real one, or less."], "on_the_method": {"known_error": "These bands' gap is far from HSE06's, which our tests don't cover, and a light band's mass can then be off by a factor of two or more."}}, "run_times": {"this_property": ["r²SCAN+rVV10 single point with band energies, 6 runs (13 atoms, 81 k-points): from 15 s (bands at 50 k-points) to 29 s (bands at 255 k-points) on 16 vCPUs (AMD EPYC), summing to 2.3 min.", "BoltzTraP2, band interpolation and Boltzmann transport (13 atoms, 3 bands, 669 irreducible k-points): 21 s on 4 vCPUs (AMD EPYC).", "Together these used 38 vCPU-minutes."]}}